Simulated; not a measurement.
{"formula": "CrV2Te2Se4", "space_group": "Pc", "property": "band gap", "method": {"name": "HSE06, without phonons or spin–orbit coupling", "program": "dft", "known_error": "In our tests HSE06 left no gap in two magnets that are measured to have one of about 1 eV or more."}, "notes": ["The calculation keeps the crystal's symmetry, so it could miss a gap that needs orbitals or charges to order, or atoms to pair.", "The remaining notes are on the crystal's structure and ground state.", "Without a U, r²SCAN+rVV10 can turn an insulating sulfide or selenide with moments into a metal, as r²SCAN did GaV₄S₈ in our tests, though most such metals had no gap in HSE06 either.", "r²SCAN+rVV10 can give a metal moments that are too large, or that the real one lacks, and can choose the wrong order."], "structure": {"cell": {"a": 20.096, "b": 3.417, "c": 5.847, "beta": 95.75}, "sites": [["Cr", "2a", 0, 0.245, 0], ["V", "2a", 0.3413, 0.2541, 0.4451], ["V", "2a", 0.6574, 0.2541, 0.2238], ["Te", "2a", 0.0922, 0.2496, 0.3681], ["Te", "2a", 0.9079, 0.2495, 0.3043], ["Se", "2a", 0.2632, 0.2481, 0.085], ["Se", "2a", 0.4191, 0.2482, 0.1389], ["Se", "2a", 0.5796, 0.2481, 0.5299], ["Se", "2a", 0.7355, 0.2481, 0.584]], "relaxed_in": "r²SCAN+rVV10", "starting_structure": "a calculated one from the Alexandria database"}, "values": {"band_gap_eV": 0.0}, "ground_state": {"method": "r²SCAN+rVV10", "program": "dft", "energy_above_hull_meV_per_atom": 174, "band_gap_eV": 0.0, "band_gap_with_spin_orbit_eV": 0.0, "magnetic_order": "antiferromagnetic"}, "notes_on_the_results": {"notes": ["The remaining notes are on the crystal's structure and ground state.", "The crystal's structure is within 0.1 Å of space group R3m.", "The crystal's relaxation began in space group P3m1 with 9 atoms in the primitive cell, and didn't keep that symmetry."]}, "run_times": {"this_property": ["HSE06 single point with band energies, 2 runs (36 atoms, 9 k-points, bands at 3 k-points, spin-polarised): 3.4 to 4.0 min each on 32 vCPUs (AMD EPYC).", "PBEsol+U single point, 4 runs (36 atoms, 9 k-points, spin-polarised): 80 s to 5.1 min each on 4 vCPUs (AMD EPYC), summing to 10 min.", "PBEsol+U search for the lowest filling of the orbitals (36 atoms, 9 k-points, spin-polarised, light settings): 40 min on 16 vCPUs (AMD EPYC).", "PBEsol+U single point, 2 runs (36 atoms, 9 k-points, spin-polarised): 5.8 to 6.2 min each on 16 vCPUs (AMD EPYC).", "Together these used 19 vCPU-hours."]}}